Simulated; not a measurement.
{"formula": "SnSe5", "space_group": "C2/m", "property": "lattice thermal conductivity", "of": {"temperature_K": 300}, "method": {"name": "harmonic phonons by finite displacements in r²SCAN+rVV10", "program": "Our DFT code for the forces and phonopy 4.13 for the interpolation, with our own scripts for the force constants and sums", "known_error": "In our tests of r²SCAN, 11 of 136 crystals with a measured structure had an imaginary mode, and in 7 crystals whose lowest mode was at 20i to 73i cm⁻¹, VASP's lay within 9 cm⁻¹ of it."}, "notes": ["Wavevectors q are in the reciprocal axes of the conventional cell.", "The values leave out spin–orbit coupling."], "caution": "The crystal's structure or ground state is in some doubt; see the notes after the results.", "values": {"conductivity_W_per_m_K": null}, "structure": {"cell": {"a": 12.601, "b": 3.793, "c": 6.462, "beta": 100.25}, "sites": [["Sn", "2a", 0, 0, 0], ["Se", "2d", 0, 0.5, 0.5], ["Se", "4i", 0.127, 0, 0.3845], ["Se", "4i", 0.372, 0, 0.1244]], "relaxed_in": "r²SCAN+rVV10", "starting_structure": "a calculated one from the Open Quantum Materials Database"}, "ground_state": {"method": "r²SCAN+rVV10", "program": "our DFT code", "energy_above_hull_meV_per_atom": 102, "magnetic_order": "none"}, "notes_on_the_results": {"notes": ["No conductivity was calculated, since the Boltzmann equation needs every phonon to be real.", "There are imaginary modes at 3 of the 6 wavevectors that were calculated. The lowest calculated mode is 48i cm⁻¹ at q = (0, 0, 1/2). It has 100% of its kinetic energy on Se, and moves the atoms mostly along b. Se moves furthest. So the crystal would distort at 0 K, unless zero-point motion prevents it. Heat can make such a structure stable, which harmonic phonons can't show.", "The remaining notes are on the crystal's structure and ground state.", "The crystal's relaxation began in space group P-1 with 6 atoms in the primitive cell, and ended within 0.03 Å of the higher symmetry of space group C2/m.", "In r²SCAN+rVV10, a gap as narrow as this crystal's is often half the real one, or less."]}, "run_times": {"this_property": ["Our DFT code, r²SCAN+rVV10 single point, 59 runs: from 8 s (6 atoms, 480 k-points) to 62 s (12 atoms, 240 k-points) on 16 vCPUs (AMD EPYC), summing to 33 min.", "Our DFT code, r²SCAN DFPT permittivity and Born charges with their ground state (6 atoms, 168 k-points, 1,008-point k-mesh for the density and further k-points of its own for the field's response): 3.5 min on 16 vCPUs (AMD EPYC).", "phonopy, phonon spectrum and thermal properties from given force constants (6 atoms): 2 s on 4 vCPUs (AMD EPYC).", "phonopy, phonon density of states from given force constants (6 atoms): 2 s on 4 vCPUs (AMD EPYC).", "Together these used 9.7 vCPU-hours."]}}